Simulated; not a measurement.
{"series": "recombinative desorption, as the face changes (reaction: H* + H* → H₂(g); crystal: Si; cover of the other sites: H; at neighbouring atoms of two dimers in one row (Si–H and Si–H))", "what_changes": "the face", "about": "These values are gathered from the members' own records, and the series may have further members that aren't given here. A pair of members is compared in the methods that have both. The methods disagree on it if two put it in opposite orders, each by more than any stated margin, and it's otherwise too close to tell if one is within that margin. Signs are counted likewise. A percentage is null where the mean size is within the margin. Agreement between methods doesn't show that they're right.", "quantities": [{"quantity": "the barrier from the lowest earlier minimum on the surface to the saddle, in eV", "methods_and_checks": ["Plane-wave PAW DFT on slabs in the DFT code, with no zero-point terms. A learned potential proposed the structures, r²SCAN+rVV10 converged them, and any other method is a single point on those. This sort of step missed our check against measurements. Against 6 measured barriers to the desorption of H₂ from Si, Ge and diamond, and of HCl and HBr from Ge, with zero-point terms added and the lowest of our mechanisms for each, r²SCAN+rVV10 was off by 0.33 eV on average (15% of their mean size), and too high in 4. On the same structures the error was 0.34 eV (15%) in HSE06-D3(BJ), 0.43 eV (19%) in rev-vdW-DF2, 0.49 eV (21%) in RPBE. Of 8 differences over 0.3 eV between those cases, r²SCAN+rVV10 had the right sign in 8, and was off by 0.63 eV (39%) on average. Most of the references rest on desorption peaks with an assumed prefactor, and are uncertain by about 15%. The largest misses, on diamond, are each for one mechanism. RPBE has no dispersion term, so can put a state that dispersion binds, as it does a large adsorbed molecule, far too high. The methods' agreement is therefore also counted without it."], "members": [{"member": "(001)-2×1", "r²SCAN+rVV10": 2.33, "HSE06-D3(BJ)": 2.31, "rev-vdW-DF2": 2.08, "RPBE": 2.13, "ωB97M-V": 2.84}, {"member": "(001)-2×1 in a cell of four dimers", "r²SCAN+rVV10": 2.34, "HSE06-D3(BJ)": 2.32, "rev-vdW-DF2": 2.09, "RPBE": 2.13}], "agreement": {"margin": 0.03, "all methods but RPBE": {"on_each_member's_sign": {"agree": 2, "disagree": 0}, "on_each_pair's_order": {"agree": 0, "disagree": 0, "too_close_to_tell": 1}}, "all methods": {"on_each_member's_sign": {"agree": 2, "disagree": 0}, "on_each_pair's_order": {"agree": 0, "disagree": 0, "too_close_to_tell": 1}}, "HSE06-D3(BJ) against r²SCAN+rVV10": {"on_each_member's_sign": {"agree": 2, "disagree": 0}, "on_each_pair's_order": {"agree": 0, "disagree": 0, "too_close_to_tell": 1}, "mean_difference": -0.02, "mean_absolute_difference_as_percent_of_the_mean_size": 0.9, "mean_absolute_difference_in_changes_between_members_as_percent_of_their_mean_size": null}, "rev-vdW-DF2 against r²SCAN+rVV10": {"on_each_member's_sign": {"agree": 2, "disagree": 0}, "on_each_pair's_order": {"agree": 0, "disagree": 0, "too_close_to_tell": 1}, "mean_difference": -0.25, "mean_absolute_difference_as_percent_of_the_mean_size": 10.7, "mean_absolute_difference_in_changes_between_members_as_percent_of_their_mean_size": null}, "RPBE against r²SCAN+rVV10": {"on_each_member's_sign": {"agree": 2, "disagree": 0}, "on_each_pair's_order": {"agree": 0, "disagree": 0, "too_close_to_tell": 1}, "mean_difference": -0.205, "mean_absolute_difference_as_percent_of_the_mean_size": 8.8, "mean_absolute_difference_in_changes_between_members_as_percent_of_their_mean_size": null}}}, {"quantity": "the largest rise on the whole way from the reactants to the products, any desorption included, in eV", "methods_and_checks": ["Plane-wave PAW DFT on slabs in the DFT code, with no zero-point terms. A learned potential proposed the structures, r²SCAN+rVV10 converged them, and any other method is a single point on those. This sort of step missed our check against measurements. Against 6 measured barriers to the desorption of H₂ from Si, Ge and diamond, and of HCl and HBr from Ge, with zero-point terms added and the lowest of our mechanisms for each, r²SCAN+rVV10 was off by 0.33 eV on average (15% of their mean size), and too high in 4. On the same structures the error was 0.34 eV (15%) in HSE06-D3(BJ), 0.43 eV (19%) in rev-vdW-DF2, 0.49 eV (21%) in RPBE. Of 8 differences over 0.3 eV between those cases, r²SCAN+rVV10 had the right sign in 8, and was off by 0.63 eV (39%) on average. Most of the references rest on desorption peaks with an assumed prefactor, and are uncertain by about 15%. The largest misses, on diamond, are each for one mechanism. RPBE has no dispersion term, so can put a state that dispersion binds, as it does a large adsorbed molecule, far too high. The methods' agreement is therefore also counted without it."], "members": [{"member": "(001)-2×1", "r²SCAN+rVV10": 2.33, "HSE06-D3(BJ)": 2.33, "rev-vdW-DF2": 2.24, "RPBE": 2.13, "ωB97M-V": 2.84}, {"member": "(001)-2×1 in a cell of four dimers", "r²SCAN+rVV10": 2.34, "HSE06-D3(BJ)": 2.33, "rev-vdW-DF2": 2.25, "RPBE": 2.13}], "agreement": {"margin": 0.03, "all methods but RPBE": {"on_each_member's_sign": {"agree": 2, "disagree": 0}, "on_each_pair's_order": {"agree": 0, "disagree": 0, "too_close_to_tell": 1}}, "all methods": {"on_each_member's_sign": {"agree": 2, "disagree": 0}, "on_each_pair's_order": {"agree": 0, "disagree": 0, "too_close_to_tell": 1}}, "HSE06-D3(BJ) against r²SCAN+rVV10": {"on_each_member's_sign": {"agree": 2, "disagree": 0}, "on_each_pair's_order": {"agree": 0, "disagree": 0, "too_close_to_tell": 1}, "mean_difference": -0.005, "mean_absolute_difference_as_percent_of_the_mean_size": 0.2, "mean_absolute_difference_in_changes_between_members_as_percent_of_their_mean_size": null}, "rev-vdW-DF2 against r²SCAN+rVV10": {"on_each_member's_sign": {"agree": 2, "disagree": 0}, "on_each_pair's_order": {"agree": 0, "disagree": 0, "too_close_to_tell": 1}, "mean_difference": -0.09, "mean_absolute_difference_as_percent_of_the_mean_size": 3.9, "mean_absolute_difference_in_changes_between_members_as_percent_of_their_mean_size": null}, "RPBE against r²SCAN+rVV10": {"on_each_member's_sign": {"agree": 2, "disagree": 0}, "on_each_pair's_order": {"agree": 0, "disagree": 0, "too_close_to_tell": 1}, "mean_difference": -0.205, "mean_absolute_difference_as_percent_of_the_mean_size": 8.8, "mean_absolute_difference_in_changes_between_members_as_percent_of_their_mean_size": null}}}, {"quantity": "the reaction energy, in eV", "methods_and_checks": ["Plane-wave PAW DFT on slabs in the DFT code, with no zero-point terms. A learned potential proposed the structures, r²SCAN+rVV10 converged them, and any other method is a single point on those. This sort of step missed our check against measurements. Against 6 measured barriers to the desorption of H₂ from Si, Ge and diamond, and of HCl and HBr from Ge, with zero-point terms added and the lowest of our mechanisms for each, r²SCAN+rVV10 was off by 0.33 eV on average (15% of their mean size), and too high in 4. On the same structures the error was 0.34 eV (15%) in HSE06-D3(BJ), 0.43 eV (19%) in rev-vdW-DF2, 0.49 eV (21%) in RPBE. Of 8 differences over 0.3 eV between those cases, r²SCAN+rVV10 had the right sign in 8, and was off by 0.63 eV (39%) on average. Most of the references rest on desorption peaks with an assumed prefactor, and are uncertain by about 15%. The largest misses, on diamond, are each for one mechanism. RPBE has no dispersion term, so can put a state that dispersion binds, as it does a large adsorbed molecule, far too high. The methods' agreement is therefore also counted without it."], "members": [{"member": "(001)-2×1", "r²SCAN+rVV10": 2.31, "HSE06-D3(BJ)": 2.33, "rev-vdW-DF2": 2.24, "RPBE": 2.09, "ωB97M-V": 2.71}, {"member": "(001)-2×1 in a cell of four dimers", "r²SCAN+rVV10": 2.31, "HSE06-D3(BJ)": 2.33, "rev-vdW-DF2": 2.25, "RPBE": 2.09}], "agreement": {"margin": 0.03, "all methods but RPBE": {"on_each_member's_sign": {"agree": 2, "disagree": 0}, "on_each_pair's_order": {"agree": 0, "disagree": 0, "too_close_to_tell": 1}}, "all methods": {"on_each_member's_sign": {"agree": 2, "disagree": 0}, "on_each_pair's_order": {"agree": 0, "disagree": 0, "too_close_to_tell": 1}}, "HSE06-D3(BJ) against r²SCAN+rVV10": {"on_each_member's_sign": {"agree": 2, "disagree": 0}, "on_each_pair's_order": {"agree": 0, "disagree": 0, "too_close_to_tell": 1}, "mean_difference": 0.02, "mean_absolute_difference_as_percent_of_the_mean_size": 0.9, "mean_absolute_difference_in_changes_between_members_as_percent_of_their_mean_size": null}, "rev-vdW-DF2 against r²SCAN+rVV10": {"on_each_member's_sign": {"agree": 2, "disagree": 0}, "on_each_pair's_order": {"agree": 0, "disagree": 0, "too_close_to_tell": 1}, "mean_difference": -0.065, "mean_absolute_difference_as_percent_of_the_mean_size": 2.8, "mean_absolute_difference_in_changes_between_members_as_percent_of_their_mean_size": null}, "RPBE against r²SCAN+rVV10": {"on_each_member's_sign": {"agree": 2, "disagree": 0}, "on_each_pair's_order": {"agree": 0, "disagree": 0, "too_close_to_tell": 1}, "mean_difference": -0.22, "mean_absolute_difference_as_percent_of_the_mean_size": 9.5, "mean_absolute_difference_in_changes_between_members_as_percent_of_their_mean_size": null}}}]}